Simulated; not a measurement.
{"formula": "BiCuS2", "space_group": "Pnma", "property": "point defect", "of": {"defect": "Bi on Cu's site"}, "method": {"name": "HSE06 supercell at one k-point, with the atoms held where r²SCAN+rVV10 left them after a search in PBEsol, and corrected for its size", "program": "VASP 6.6.1, with our DFT code for the band gap and the permittivities, and pydefect 0.10.1 for the correction", "known_error": "This sort of defect wasn't checked systematically, but donors' levels deeper than 0.1 eV were 0.3 eV from measured ones on average, and anion vacancies' 0.5 eV."}, "notes": ["Charges from +4 to 0 were calculated, in a supercell of 64 atoms whose images lie 9.9 Å apart. There, at one mean-value k-point, away from Γ, VASP relaxed 17 defect structures with PBEsol, and then, with r²SCAN+rVV10, the best at each charge that the defect held. A relaxation stops, often at its first step in the second functional, once it is predicted to gain under 4 meV more in the first or 8 meV in the second, and that gain is counted. One that runs out of steps may have up to 50 meV left. The size correction (after Kumagai and Oba) uses a static permittivity of 17 to 38 by axis.", "Only the nearest neighbours are listed, so longer bonds may be left out.", "The remaining notes are on the crystal's structure and ground state.", "r²SCAN+rVV10 puts Cu's and Ag's filled d levels too high, so such a compound's gap is typically 0.6 to 1.1 eV too narrow, and can close.", "With spin–orbit coupling a gap in r²SCAN+rVV10 is usually too narrow, so it needn't be nearer the real one than the gap without."], "caution": "Some of these results are doubtful; see the notes after them.", "values": {"host_band_gap_eV": 1.3, "stable_charges": [2, 1, 0], "further_charges_may_be_stable": true, "transition_levels": [{"charges": "+2/+1", "above_valence_band_eV": null, "below_conduction_band_eV": null}, {"charges": "+1/0", "above_valence_band_eV": null, "below_conduction_band_eV": null}]}, "structure": {"cell": {"a": 6.18, "b": 3.891, "c": 14.362}, "sites": [["Bi", "4c", 0.2323, 0.25, 0.0623], ["Cu", "4c", 0.2443, 0.25, 0.8285], ["S", "4c", 0.1389, 0.25, 0.4011], ["S", "4c", 0.377, 0.25, 0.6804]], "relaxed_in": "r²SCAN+rVV10", "starting_structure": "a measured one from the Crystallography Open Database"}, "ground_state": {"method": "r²SCAN+rVV10", "program": "our DFT code", "energy_above_hull_meV_per_atom": 0, "magnetic_order": "none"}, "notes_on_the_results": {"notes": ["VASP then ran HSE06 on four of the defect's structures and on the perfect cell, with the atoms held. Those are the states that were stable in r²SCAN or might become so, and the hybrid hasn't tested any other charge. The valence-band top is the perfect cell's highest level, moved by r²SCAN's step from its k-point to the true top, and the gap of 1.3 eV is HSE06's by our DFT code. These values leave out spin–orbit coupling, which narrows the ground state's gap by 0.17 eV.", "A carrier is widely spread in the hybrid. In so small a cell its exchange with itself and the size correction then make its level too deep, so that isn't settled.", "As the Fermi level rises through the gap, the defect's charge goes from +2 to +1, then 0. (+2/+1) isn't settled, and came out 0.80 eV above the valence-band top and 0.50 eV below the conduction-band bottom. (+1/0) isn't settled, and came out 0.92 eV above the valence-band top and 0.38 eV below the conduction-band bottom. No negative state was found to be stable in the gap.", "Counting from the valence-band top, the study from r²SCAN+rVV10's energies, in the same gap, has (+2/+1) at 0.92 eV; (+1/0) at 1.01 eV.", "At a charge of +2, it has 4 S at 2.62 to 2.69 Å, where Cu had 4 S at 2.27 to 2.32 Å, and lies 0.4 Å off the site. At a charge of +1, with one unpaired electron and 58% of the atoms' spin on eight Bi, it has 4 S at 2.63 to 2.66 Å, where Cu had 4 S at 2.27 to 2.32 Å, and lies 0.4 Å off the site. At a charge of 0, it has 4 S at 2.62 to 2.69 Å, where Cu had 4 S at 2.27 to 2.32 Å, and lies 0.4 Å off the site.", "At a charge of +1 and 0 a carrier has a wide orbital, which in so small a cell gains up to 0.09 eV too much by exchange with itself, so it may be bound that much less.", "No run was made at a negative charge, since the search stops where PBEsol shows no level of the defect's own for more electrons, so such a state isn't ruled out."]}, "run_times": {"this_property": ["Our DFT code, r²SCAN single point, 2 runs (16 atoms): 7 s (24 k-points) and 14 s (112 k-points) on 4 vCPUs (AMD EPYC).", "Our DFT code, r²SCAN single point with band energies, 2 runs (16 atoms, 80 k-points): 9 s (bands at 52 k-points) and 12 s (bands at 103 k-points) on 16 vCPUs (AMD EPYC).", "Our DFT code, r²SCAN single point with band energies, 2 runs (16 atoms): 16 s (80 k-points, bands at 22 k-points) and 18 s (64 k-points, bands at 4 k-points) on 4 vCPUs (AMD EPYC).", "Our DFT code, HSE06 single point with band energies (16 atoms, 64 k-points, bands at 5 k-points): 2.5 min on 32 vCPUs (AMD EPYC).", "Our DFT code, r²SCAN DFPT Γ-point phonons, permittivity and Born charges with their ground state (16 atoms, 80 k-points, 288-point k-mesh for the density and further k-points of its own for the field's response): 4.0 min on 16 vCPUs (AMD EPYC).", "pydefect, finite-size charge corrections, 20 runs: 2 to 4 s each on 4 vCPUs, summing to 60 s.", "Its runs, timed or not, include those on the perfect crystal, and the semilocal search for the defect's structures."]}}